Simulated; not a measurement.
{"formula": "Rb2AgInAs2", "space_group": "Ibam", "property": "band gap", "method": {"name": "HSE06, without phonons or spin–orbit coupling, but for the values that name the coupling", "program": "dft", "known_error": "In our tests on 80 compounds of Cu or Ag, HSE06 missed the measured gap by 0.35 eV on average, and was usually too narrow."}, "notes": ["Coordinates of k are in the reciprocal axes of the conventional cell."], "structure": {"cell": {"a": 6.463, "b": 16.159, "c": 6.551}, "sites": [["Rb", "8j", 0.2286, 0.1742, 0], ["Ag", "4a", 0, 0, 0.25], ["In", "4b", 0.5, 0, 0.25], ["As", "8j", 0.2329, 0.4029, 0]], "relaxed_in": "r²SCAN+rVV10", "starting_structure": "a calculated one from the Alexandria database"}, "values": {"band_gap_eV": 0.85, "gap_type": "indirect", "valence_top_at": "zone-boundary point k = (0, 1, 0)", "conduction_bottom_at": "Γ", "least_direct_gap_eV": 0.9, "least_direct_gap_at": "Γ", "band_gap_with_spin_orbit_eV": 0.78}, "ground_state": {"method": "r²SCAN+rVV10", "program": "dft", "energy_above_hull_meV_per_atom": 28, "band_gap_eV": 0.59, "magnetic_order": "none"}, "notes_on_the_results": {"notes": ["The gap with spin–orbit coupling is HSE06's, less the 0.07 eV that the coupling takes from the gap in r²SCAN on this structure."]}, "run_times": {"this_property": ["HSE06 single point (12 atoms, 48 k-points): 30 s on 16 vCPUs (Intel Xeon).", "r²SCAN single point, 2 runs (12 atoms): 13 s (32 k-points) and 22 s (120 k-points) on 4 vCPUs (Intel Xeon).", "r²SCAN single point with band energies (12 atoms, 64 k-points, bands at 81 k-points): 18 s on 16 vCPUs (Intel Xeon).", "r²SCAN single point with band energies (12 atoms, 64 k-points, bands at 10 k-points): 21 s on 4 vCPUs (Intel Xeon).", "r²SCAN+SOC single point with band energies (12 atoms, 48 k-points, with a search for the band edges over many further k-points): 34 s on 16 vCPUs (Intel Xeon).", "Together these used 26 vCPU-minutes.", "Of these, the runs added for a study of the band edges with spin–orbit coupling (methods run: r²SCAN, r²SCAN+SOC) used 18 vCPU-minutes.", "A calculation may also rest on runs that weren't added for it."]}}